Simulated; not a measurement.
{"formula": "CaMg2Cu", "space_group": "P4/nmm", "property": "relaxed structure and formation energy", "method": {"name": "r²SCAN", "program": "dft", "known_error": "On alloys and other crystals with few anions or none in our tests, it missed measured formation enthalpies by 0.05 eV per atom and volumes by 1.5% on average. Its competing phases and elements may have used any of our builds. Put on one zero, their energies agreed within 0.13 meV per atom in nine of ten, but about one magnetic run in fifty ended in another state."}, "notes": ["A learned potential took the relaxation's first steps, and DFT finished it. No distortion of lower symmetry was looked for, except any that an order of spins or orbitals brings, so the crystal may be unstable against one.", "The hull is built from a list of measured and predicted phases of these elements, in the same method. Most of those were relaxed by a learned potential and then loosely by DFT, which in a few left the potential's cell as it was.", "In our tests the cohesive energies of 22 transition metals missed by 0.4 eV per atom on average, and a compound carries its elements' errors in proportion.", "The states at the Fermi level are averaged over about 0.1 eV.", "A label such as Mg1 counts that element's sites, in the structure's order.", "The formation energy is relative to fcc Ca, hcp Mg and fcc Cu."], "values": {"formation_energy_eV_per_atom": -0.057, "energy_above_hull_meV_per_atom": 72, "cohesive_energy_eV_per_atom": 2.41, "band_gap_eV": 0.0, "states_at_fermi_level_per_eV_per_atom": 0.53, "unenhanced_sommerfeld_coefficient_mJ_per_K2_per_mol_of_atoms": 1.24, "density_g_per_cm3": 2.71, "volume_Å3_per_atom": 23.3, "magnetic_order": "none", "dimensions_of_bonding": 3, "is_polar": false, "nearest_neighbours_Å": {"Mg–Cu": 2.75, "Ca–Cu": 3.08}, "neighbours": {"Ca": "4 Cu at 3.08 Å and 9 Mg (4 at 3.45, 4 at 3.46 and 1 at 3.50 Å)", "Mg1": "4 Cu at 2.75 Å, 4 Mg at 2.93 Å and 4 Ca at 3.45 Å [cuboctahedron]", "Mg2": "1 Cu at 2.80 Å, 4 Mg at 3.36 Å and 5 Ca (4 at 3.46 and 1 at 3.50 Å)", "Cu": "5 Mg (4 at 2.75 and 1 at 2.80 Å) and 4 Ca at 3.08 Å"}, "lowest_mixture_of_other_formulas": [{"formula": "CaMg2", "space_group": "P6_3/mmc", "share_of_atoms": 0.667, "formation_energy_eV_per_atom": -0.131, "structure_is_from": "the Materials Project"}, {"formula": "CaMg2Cu9", "space_group": "P6_3/mmc", "share_of_atoms": 0.333, "formation_energy_eV_per_atom": -0.123, "structure_is_from": "OQMD"}], "energy_above_that_mixture_meV_per_atom": 72}, "structure": {"origin_choice": 2, "cell": {"a": 4.14, "c": 10.874}, "sites": [["Ca", "2c", 0.25, 0.25, 0.2538], ["Mg", "2a", 0.75, 0.25, 0], ["Mg", "2c", 0.25, 0.25, 0.5759], ["Cu", "2c", 0.25, 0.25, 0.833]], "relaxed_in": "r²SCAN", "before_relaxation": {"source": "a calculated one from the Alexandria database", "space_group": "P4/nmm", "origin_choice": 2, "cell": {"a": 4.175, "c": 10.838}, "sites": [["Ca", "2c", 0.25, 0.25, 0.2552], ["Mg", "2a", 0.75, 0.25, 0], ["Mg", "2c", 0.25, 0.25, 0.5741], ["Cu", "2c", 0.25, 0.25, 0.8332]]}}, "notes_on_the_results": {"notes": ["Another structure of this formula, one from OQMD in space group Cmcm, lies 59 meV per atom below the crystal. That structure has a formation energy of −0.116 eV per atom and 23.0 Å³ per atom, and is listed with 8 atoms in its primitive cell. On its own mesh of k-points, that structure's gap is zero in r²SCAN.", "No moments survive from a start with parallel spins."]}, "run_times": {"relaxation_and_ground_state": ["The learned potential PET-MAD, first guess at the structure, which DFT may not use (8 atoms): 14 s on 4 vCPUs (AMD EPYC).", "r²SCAN single point, 4 runs (8 atoms): from 13 s (50 k-points, spin-polarised) to 27 s (196 k-points, spin-polarised, light settings) on 4 vCPUs (Intel Xeon), summing to 72 s.", "r²SCAN relaxation (8 atoms, 196 k-points, 5 steps): 21 s on 4 vCPUs (Intel Xeon).", "r²SCAN relaxation (8 atoms, 432 k-points, 5 steps): 13 s on 16 vCPUs (Intel Xeon).", "r²SCAN single point with band energies (8 atoms, 256 k-points, bands at 126 k-points): 27 s on 4 vCPUs (Intel Xeon).", "Together these used 12 vCPU-minutes."]}}